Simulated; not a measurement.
{"molecule": "GeH3(OH)", "what": "The cross section and rate for the ionisation of hydroxygermane by electrons, with its polarisability, in the gas", "formula": "H4GeO", "ligands": {"OH": "hydroxo"}, "about": "Each species is calculated as one molecule in vacuum, in its lowest form found. Molecules are chosen to fill series, and some have never been made.", "series": ["The ions of MH3(OH), in the gas", "The ions of Ge(OH)X3, in the gas", "The ions of GeH3X, in the gas", "The ions of GeHₙ(OH), in the gas", "The ions of GeH₄₋ₙ(OH)ₙ, in the gas"], "method": {"structure": "The lowest form found of the neutral, a singlet, from starts that the learned potential OrbMol-v2 proposed. It was relaxed in ωB97X-D3(BJ), in PySCF.", "cross_section": "The binary-encounter-Bethe (BEB) model of Kim and Rudd (Phys. Rev. A 50, 3954), a formula with no fitted constant, on the binding and kinetic energies of Hartree–Fock orbitals from PySCF 2.15.1. Those are in def2-TZVP. The level with the largest share (89%) of the orbital that ωB97X-D3(BJ)'s ion lacks is moved to ωB97M-V's vertical ionisation energy, as is any that lies above that, and the others keep Hartree–Fock's energies, which are often too deep. The rates depend strongly on those levels, so they're rougher than the peak. It's the total over all the ions that a collision gives, but leaves out excitation followed by autoionisation. Orbitals of like energies are listed together. Atoms beyond Ne have that basis uncontracted, and SBKJC core potentials, after Huo and Kim (Chem. Phys. Lett. 319, 576). Ionisation from those cores is left out.", "on_G₀W₀'s_levels": "The same sum, on ωB97X-D3(BJ)'s orbitals in that basis, with their binding energies from PySCF's G₀W₀ (density-fitted, by analytic continuation), and with no level moved. Each estimates a band of the photoelectron spectrum, without spin–orbit coupling, though beyond about 20 eV a real band often breaks up into satellites. Levels that DFT puts deeper than 40 eV only keep DFT's energies, and are marked so. A level's make-up is Löwdin's, in the free atoms' orbitals.", "dipole_and_polarisability": "ωB97M-V without its VV10 term, in PySCF, with all electrons in x2c-TZVPPall and diffuse functions. The polarisability is the electronic part alone, from the dipole in small static fields."}, "checks_against_measurements": ["On 13 measured peak cross sections of main-group molecules (etchants, CO2 and halides of Si, Ga, Ge and Sn), BEB on Hartree–Fock's levels is off by a mean of 1.54 Å² (20.6%), and it misses the limits that were set beforehand (20% in values, 50% in their differences, and 85% of those with the right sign). Its mean signed error is -9.8%, and its largest is 3.71 Å². Its differences between related molecules are 38% off, and 10 of the 11 that are clearly not zero have the right sign. On those 13, BEB on G₀W₀'s levels is off by 22.7%, and misses the limits too. On 7 more (alcohols, oxides of nitrogen and C2H2), which are too few to judge, the two are off by 12.5% and 20.6%, or 16.1% and 19.5% with a rough value for SiMe4.", "The rates, and the cross sections away from the peak, aren't checked.", "On 240 measured photoelectron bands up to 20 eV, of 50 small closed-shell molecules with no metal (matched in order), G₀W₀ is off by a mean of 0.24 eV (1.6%) and at most 1.0 eV, which passes the limit of 3% that was set beforehand. On 58 measured first bands of closed shells, many with heavy atoms, G₀W₀ is off by a mean of 0.15 eV (1.3%) and at most 0.5 eV, which passes the limit of 3% that was set beforehand. Radicals' aren't checked.", "On 16 measured polarisabilities (of hydrides, halides, three metallocenes and OsO4), ωB97M-V is off by a mean of 0.31 Å³ (3.6%), which passes the limit of 6% that was set beforehand, as do its trends. It had no case like this one, so this counts as unchecked."], "vertical_ionisation_energy_eV": {"ωB97M-V": 11.04, "PBE0-D3(BJ)": 10.83, "r²SCAN-D4": 10.69, "B2GP-PLYP-D3(BJ)": 11.22, "CCSD(T)": 11.2}, "Hartree–Fock_orbitals_[binding_eV,kinetic_eV,electrons]": [[12.2, 32.9, 2, "moved to the ionisation energy"], [12.8, 22.4, 2], [14.3, 42.0, 4], [17.3, 42.7, 2], [20.6, 21.1, 2], [35.6, 70.8, 2], [559.1, 794.5, 2]], "BEB_cross_section_Å²": {"12 eV": 0.0978, "15 eV": 0.666, "20 eV": 2.02, "30 eV": 4.08, "50 eV": 5.7, "70 eV": 6.05, "100 eV": 5.89, "200 eV": 4.67, "500 eV": 2.74, "1000 eV": 1.66}, "its_peak": {"eV": 74, "Å²": 6.05}, "BEB_rate_coefficient_for_Maxwellian_electrons_m³_per_s": {"kT = 2 eV": {"value": 9.3e-17, "with_the_methods'_highest_and_lowest_ionisation_energies": [8.7e-17, 1.1e-16]}, "kT = 3 eV": {"value": 9.3e-16, "with_the_methods'_highest_and_lowest_ionisation_energies": [8.9e-16, 1e-15]}, "kT = 5 eV": {"value": 7e-15, "with_the_methods'_highest_and_lowest_ionisation_energies": [6.8e-15, 7.4e-15]}, "kT = 10 eV": {"value": 4e-14, "with_the_methods'_highest_and_lowest_ionisation_energies": [3.9e-14, 4.1e-14]}}, "on_G₀W₀'s_levels": {"G₀W₀_levels_[binding_eV,kinetic_eV,electrons,make-up]": [[11.4, 46.3, 2, "65% O 2p, 28% H 1s"], [12.2, 34.8, 2, "39% H 1s, 38% O 2p"], [13.3, 35.1, 2, "45% O 2p, 26% H 1s"], [13.4, 27.0, 2, "33% Ge 4p, 33% H 1s"], [16.2, 43.8, 2, "53% O 2p, 23% H 1s"], [19.3, 19.6, 2, "43% Ge 4s, 32% H 1s"], [30.8, 70.8, 2, "72% O 2s"], [522.6, 793.9, 2, "100% O 1s", "DFT's"]], "BEB_cross_section_Å²": {"12 eV": 0.049, "15 eV": 0.73, "20 eV": 2.2, "30 eV": 4.37, "50 eV": 6.08, "70 eV": 6.44, "100 eV": 6.26, "200 eV": 4.96, "500 eV": 2.9, "1000 eV": 1.75}, "its_peak": {"eV": 74, "Å²": 6.44}, "BEB_rate_coefficient_for_Maxwellian_electrons_m³_per_s": {"kT = 2 eV": 9.4e-17, "kT = 3 eV": 9.8e-16, "kT = 5 eV": 7.5e-15, "kT = 10 eV": 4.3e-14}, "agreement": "Its first level, at 11.36 eV, is 3% above ωB97M-V's vertical ionisation energy. Its peak is 6% above that on Hartree–Fock's levels, and its rate at kT = 3 eV is 5% above theirs."}, "in_ωB97M-V": {"dipole_moment_D": 1.52, "mean_polarisability_Å³": 5.52}, "atoms_in_ωB97X-D3(BJ)_Å": "Ge 0.000 0.000 0.000; H 0.223 -1.087 -1.065; H 0.042 1.401 -0.609; H -1.327 -0.258 0.732; O 1.346 -0.020 1.172; H 1.438 -0.862 1.623", "run_times": ["ωB97X-D3(BJ) relaxations of a neutral species, with its vibrations, and its single points in four functionals and with spin–orbit coupling, and its ions at that structure, its Hartree–Fock orbitals and its dipole in small fields, in PySCF (6 atoms): 115 s on 4 vCPUs (AMD EPYC).", "ωB97X-D3(BJ) single points of a neutral and its cation, with the neutral's Hartree–Fock orbitals and G0W0 levels, in PySCF (6 atoms): 21 s on 4 vCPUs (Intel Xeon)."]}